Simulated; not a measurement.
{"material": "amorphous Ta₀.₉In₀.₁O₂.₄ on GaN", "family": "amorphous insulators on GaN and silicon carbide", "design": {"channel": "GaN", "host": "Ta", "guest": "In", "share": 0.1, "nitrogen": 0}, "what": "one cell of amorphous Ta₀.₉In₀.₁O₂.₄", "formula": "In3Ta27O72", "method": "Quenched from the melt with the learned potential PET-MAD, which also gave the vibrations, and relaxed with its cell in r²SCAN (our DFT code). The gap with vibrations is from one snapshot, so its difference from the gap at rest is noisy. A gap is at Γ. It passes over one filled level for every 20 anions, and up to as many empty ones that are spread over fewer than ten atoms. The optical permittivity is from r²SCAN in VASP.", "check_against_measurements": {"summary": "Barriers for holes were compared with 18 photoemission values from three groups, mostly of simple oxides on GaN. A change of insulator within one group's values was 0.63 eV off, against 1.03 eV for predicting no change, but among the metal oxides alone it was hardly better than predicting no change. Barriers for electrons failed the same check (1.6 eV off, no better than no change), and oxynitrides, the interface's own dipole and the other properties are unchecked.", "properties": {"barrier for holes": {"bar": "missed, with an error in a change of 0.63 eV, where 0.5 was allowed and predicting no change gives 1.03", "least_change_taken_as_resolved": "0.65 eV"}}, "failed": {"barrier for electrons": "an error in a change of 1.63 eV, against a bar of 0.50 and 1.60 for predicting no change"}}, "known_limit": "Against 12 measured cases on GaN and SiC, ten of this method's conduction edges were within about 0.8 eV, as often high as low. MgO's was about 3 eV too low, and that of an oxide of Al and Ti 1.5 eV too high. So a change in the barrier for electrons between insulators was no better than predicting none.", "caveats": ["By our own rule, a cell is partly crystallised if its cations' strongest Bragg peak is over half a perfect crystal's. Glassy ones have 0.15 to 0.4 of it, and some lie between.", "The hybrid's gaps of these glasses can miss those of real films by about 2 eV either way. Silica's is 9.9 eV against a measured 8.9 (Afanas'ev and Stesmans, 2000), and MgO's barriers on GaN are 2.3 eV for holes and 0.1 for electrons, against a measured 1.2 and 2.8 (Supardan and colleagues, 2019)."], "quench_ps": 13.8, "partly_crystallised": false, "density_g_cm3": 7.023, "optical_permittivity_zz": 4.109, "gap_ev": {"r2scan": 3.88, "hse06": 4.959, "dielectric_dependent_pbe0": 5.663, "dielectric_dependent_pbe0_with_vibrations": 5.509}, "cations": {"In": {"anions_around": 5.0, "median_bond_angstrom": 2.093}, "Ta": {"anions_around": 5.667, "median_bond_angstrom": 1.964}}, "largest_force_left_ev_angstrom": 0.02, "structure_from_learned_potential": {"lattice_angstrom": [[11.563, 0.0, 0.0], [0.0, 11.563, 0.0], [0.0, 0.0, 11.563]], "sites_fractional": [["O", 0.1361, 0.9672, 0.1746], ["O", 0.4771, 0.2228, 0.9956], ["O", 0.4289, 0.7153, 0.9142], ["O", 0.0783, 0.5205, 0.4995], ["Ta", 0.4214, 0.7053, 0.6071], ["Ta", 0.0379, 0.7105, 0.7504], ["O", 0.3525, 0.0815, 0.4772], ["Ta", 0.3595, 0.9165, 0.4283], ["O", 0.2897, 0.5558, 0.992], ["O", 0.6928, 0.1918, 0.6417], ["Ta", 0.8419, 0.0054, 0.3435], ["O", 0.3343, 0.8547, 0.2856], ["O", 0.8823, 0.5058, 0.9554], ["O", 0.7331, 0.9453, 0.6425], ["O", 0.2548, 0.2765, 0.9458], ["Ta", 0.5004, 0.0623, 0.9789], ["Ta", 0.7969, 0.1499, 0.9623], ["Ta", 0.6073, 0.9242, 0.2431], ["O", 0.9458, 0.5823, 0.7324], ["Ta", 0.5554, 0.2222, 0.7191], ["O", 0.0814, 0.7472, 0.5973], ["O", 0.1775, 0.2432, 0.3906], ["O", 0.3607, 0.5453, 0.327], ["In", 0.2178, 0.604, 0.4222], ["O", 0.9575, 0.3465, 0.1698], ["O", 0.822, 0.0879, 0.8131], ["O", 0.9683, 0.1163, 0.293], ["O", 0.2386, 0.6567, 0.1773], ["O", 0.8995, 0.908, 0.2172], ["O", 0.4453, 0.3807, 0.1145], ["O", 0.5173, 0.4975, 0.9243], ["O", 0.5953, 0.5065, 0.3306], ["O", 0.4183, 0.239, 0.6359], ["Ta", 0.3452, 0.5317, 0.1558], ["O", 0.5245, 0.0948, 0.8083], ["O", 0.4445, 0.8381, 0.7154], ["O", 0.9594, 0.3382, 0.3936], ["O", 0.9806, 0.0343, 0.6566], ["O", 0.8998, 0.0826, 0.061], ["O", 0.9352, 0.9005, 0.4413], ["O", 0.159, 0.1402, 0.7854], ["Ta", 0.9429, 0.4379, 0.5155], ["Ta", 0.3038, 0.2327, 0.502], ["In", 0.307, 0.928, 0.1273], ["O", 0.3046, 0.6746, 0.7364], ["O", 0.2498, 0.3972, 0.1785], ["O", 0.7963, 0.5122, 0.5194], ["Ta", 0.8166, 0.0744, 0.6437], ["O", 0.7047, 0.2646, 0.0423], ["Ta", 0.3939, 0.5627, 0.8463], ["Ta", 0.0787, 0.8358, 0.4611], ["O", 0.4885, 0.8426, 0.5125], ["O", 0.5006, 0.9812, 0.3434], ["O", 0.7227, 0.6988, 0.6448], ["O", 0.3808, 0.9672, 0.9143], ["O", 0.1226, 0.6539, 0.8777], ["O", 0.868, 0.2877, 0.8871], ["O", 0.7159, 0.0448, 0.2336], ["Ta", 0.6725, 0.5476, 0.6342], ["Ta", 0.477, 0.4825, 0.4504], ["O", 0.6777, 0.4776, 0.0882], ["O", 0.5737, 0.4191, 0.5682], ["O", 0.7164, 0.8947, 0.3851], ["In", 0.6663, 0.8221, 0.5361], ["O", 0.5117, 0.9402, 0.1057], ["O", 0.1927, 0.8829, 0.763], ["O", 0.1897, 0.9499, 0.4507], ["O", 0.3539, 0.5492, 0.5445], ["Ta", 0.0781, 0.9977, 0.7852], ["O", 0.1609, 0.2063, 0.1582], ["O", 0.8176, 0.583, 0.2158], ["O", 0.9651, 0.8422, 0.7913], ["O", 0.5113, 0.5949, 0.7179], ["O", 0.0212, 0.7851, 0.0555], ["O", 0.8264, 0.101, 0.4773], ["O", 0.4933, 0.6039, 0.1401], ["Ta", 0.9055, 0.4898, 0.1145], ["O", 0.9305, 0.3527, 0.6511], ["O", 0.6621, 0.0501, 0.9805], ["Ta", 0.3078, 0.2605, 0.0924], ["O", 0.3173, 0.4258, 0.7865], ["Ta", 0.0036, 0.9435, 0.0975], ["O", 0.1006, 0.7232, 0.3539], ["O", 0.0717, 0.3924, 0.822], ["O", 0.6393, 0.7592, 0.2227], ["O", 0.045, 0.562, 0.1123], ["O", 0.3599, 0.0989, 0.108], ["Ta", 0.0544, 0.2472, 0.2762], ["Ta", 0.3404, 0.8267, 0.8386], ["Ta", 0.1992, 0.3083, 0.7848], ["Ta", 0.5794, 0.3661, 0.0042], ["O", 0.5513, 0.6363, 0.51], ["Ta", 0.9004, 0.4235, 0.809], ["O", 0.4031, 0.3349, 0.4231], ["O", 0.2459, 0.8124, 0.0024], ["O", 0.5974, 0.3195, 0.8388], ["O", 0.2974, 0.762, 0.5024], ["O", 0.2028, 0.2935, 0.6196], ["Ta", 0.6442, 0.5941, 0.2053], ["O", 0.7475, 0.4701, 0.7538], ["Ta", 0.1476, 0.6801, 0.0393], ["O", 0.0538, 0.9941, 0.9411]]}, "structure_after_r2scan": {"lattice_angstrom": [[10.929, 0.135, 0.142], [0.135, 11.736, 0.373], [0.142, 0.373, 11.78]], "sites_fractional": [["O", 0.1506, 0.9528, 0.1777], ["O", 0.5032, 0.2159, 0.0218], ["O", 0.4271, 0.7063, 0.9032], ["O", 0.0669, 0.5455, 0.4792], ["Ta", 0.4048, 0.702, 0.6032], ["Ta", 0.0678, 0.723, 0.7461], ["O", 0.3439, 0.0641, 0.5279], ["Ta", 0.3666, 0.9322, 0.4326], ["O", 0.2841, 0.5482, 0.0049], ["O", 0.7026, 0.205, 0.6663], ["Ta", 0.8215, 0.0222, 0.3343], ["O", 0.3993, 0.8532, 0.2821], ["O", 0.8794, 0.4876, 0.945], ["O", 0.7313, 0.959, 0.6586], ["O", 0.2663, 0.2667, 0.9428], ["Ta", 0.5167, 0.0635, 0.9699], ["Ta", 0.8265, 0.158, 0.9481], ["Ta", 0.5791, 0.9127, 0.2565], ["O", 0.9764, 0.5918, 0.7352], ["Ta", 0.5525, 0.2628, 0.7197], ["O", 0.0801, 0.7679, 0.586], ["O", 0.188, 0.2229, 0.3895], ["O", 0.3462, 0.5132, 0.3346], ["In", 0.2099, 0.6272, 0.3929], ["O", 0.9568, 0.3373, 0.1619], ["O", 0.8813, 0.0776, 0.8078], ["O", 0.959, 0.1297, 0.3001], ["O", 0.2241, 0.638, 0.1939], ["O", 0.8962, 0.9292, 0.2231], ["O", 0.4429, 0.3709, 0.1169], ["O", 0.5196, 0.499, 0.9324], ["O", 0.5892, 0.4963, 0.3484], ["O", 0.3843, 0.24, 0.6727], ["Ta", 0.3331, 0.5077, 0.1619], ["O", 0.5186, 0.1285, 0.8175], ["O", 0.4334, 0.8251, 0.7048], ["O", 0.9754, 0.3477, 0.3828], ["O", 0.994, 0.0395, 0.6274], ["O", 0.9279, 0.1016, 0.0591], ["O", 0.9122, 0.9157, 0.4462], ["O", 0.1563, 0.1345, 0.7867], ["Ta", 0.9415, 0.4476, 0.4953], ["Ta", 0.292, 0.2195, 0.5154], ["In", 0.3256, 0.9068, 0.1249], ["O", 0.2746, 0.672, 0.7342], ["O", 0.2341, 0.3717, 0.1831], ["O", 0.7814, 0.516, 0.5081], ["Ta", 0.8223, 0.0838, 0.6322], ["O", 0.7352, 0.2729, 0.0292], ["Ta", 0.3859, 0.5577, 0.8526], ["Ta", 0.0696, 0.8559, 0.4504], ["O", 0.4932, 0.8406, 0.5112], ["O", 0.4839, 0.0207, 0.3477], ["O", 0.7232, 0.7006, 0.6396], ["O", 0.4111, 0.9517, 0.9064], ["O", 0.1132, 0.6698, 0.8974], ["O", 0.8839, 0.2867, 0.8559], ["O", 0.6886, 0.0462, 0.2337], ["Ta", 0.6676, 0.5551, 0.6306], ["Ta", 0.459, 0.4745, 0.4657], ["O", 0.6849, 0.469, 0.1022], ["O", 0.5568, 0.4082, 0.6002], ["O", 0.6995, 0.8976, 0.3839], ["In", 0.6799, 0.8443, 0.5495], ["O", 0.5366, 0.9348, 0.0999], ["O", 0.1883, 0.8848, 0.7668], ["O", 0.1934, 0.9607, 0.4086], ["O", 0.331, 0.5518, 0.5447], ["Ta", 0.0546, 0.0021, 0.784], ["O", 0.1664, 0.1808, 0.1584], ["O", 0.8161, 0.5697, 0.2202], ["O", 0.9654, 0.843, 0.7775], ["O", 0.5005, 0.5951, 0.7185], ["O", 0.0055, 0.7865, 0.0802], ["O", 0.7949, 0.1081, 0.4742], ["O", 0.4853, 0.5862, 0.1501], ["Ta", 0.8836, 0.4728, 0.1054], ["O", 0.9389, 0.3745, 0.6376], ["O", 0.6894, 0.0583, 0.9652], ["Ta", 0.3141, 0.2426, 0.087], ["O", 0.3325, 0.4216, 0.7895], ["Ta", 0.0117, 0.9468, 0.1016], ["O", 0.0793, 0.7518, 0.3443], ["O", 0.0935, 0.3859, 0.8078], ["O", 0.6266, 0.7469, 0.2439], ["O", 0.0268, 0.5549, 0.1004], ["O", 0.3611, 0.0793, 0.0805], ["Ta", 0.0639, 0.2479, 0.2706], ["Ta", 0.3404, 0.8316, 0.8413], ["Ta", 0.2226, 0.2913, 0.7706], ["Ta", 0.5896, 0.3658, 0.0104], ["O", 0.5384, 0.6239, 0.5115], ["Ta", 0.9208, 0.4358, 0.7949], ["O", 0.4116, 0.3173, 0.4521], ["O", 0.2512, 0.8044, 0.0099], ["O", 0.5981, 0.3301, 0.8468], ["O", 0.2933, 0.7664, 0.4838], ["O", 0.1771, 0.2934, 0.6105], ["Ta", 0.639, 0.5888, 0.2229], ["O", 0.7534, 0.4786, 0.7458], ["Ta", 0.1315, 0.6806, 0.0526], ["O", 0.0561, 0.9731, 0.942]]}, "run_times": ["r²SCAN and HSE06 on the channel's crystal in our DFT code (4 atoms): 11 s on 16 vCPUs (Intel Xeon).", "melt, quench and vibrations of the glass with PET-MAD, 6 runs (102 atoms): 977 to 1,163 s each on 4 vCPUs (Intel Xeon).", "r²SCAN relaxation of the glass in our DFT code, 6 runs (102 atoms): 359 to 1,834 s each on 16 vCPUs (Intel Xeon).", "levels of the glass in our DFT code, once with HSE06 and twice with dielectric-dependent PBE0, 6 runs (102 atoms): 379 to 1,268 s each on 16 vCPUs (Intel Xeon).", "melt and quench of the insulator on the channel with PET-MAD, 10 runs (279 atoms): 822 to 1,448 s each on 16 vCPUs (AMD EPYC, Intel Xeon).", "r²SCAN relaxation of the stack in our DFT code, 10 runs (369 atoms): 423 to 1,060 s each on 16 vCPUs (Intel Xeon)."]}